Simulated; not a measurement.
{"formula": "C10H18O10Sr", "space_group": "P-1", "property": "spin–orbit splittings at the band edges", "method": {"name": "r²SCAN with spin–orbit coupling", "program": "dft", "known_error": "In our tests on 11 semiconductors with no atom heavier than tellurium, r²SCAN's split-off energies were typically 5% under the measured ones (in Carrier and Wei, arXiv:cond-mat/0403409), while its gaps are usually too narrow, and its spin splittings have had only one test against measurement (Sakano et al., arXiv:1205.3005)."}, "notes": ["The bands, and so the gap, were made self-consistent with spin–orbit coupling, with no atom moved.", "The crystal has an inversion, which with time reversal keeps every level twofold, so no band's spins are split.", "Coordinates of k are in the reciprocal axes of the conventional cell.", "The remaining notes are on the crystal's structure and ground state.", "The gap in r²SCAN+rVV10 is typically 20 to 30% too narrow, by our tests."], "caution": "The crystal's structure or ground state is in some doubt; see the notes after the results.", "structure": {"cell": {"a": 6.958, "b": 10.051, "c": 11.041, "alpha": 111.58, "beta": 98.74, "gamma": 96.46}, "sites": [["Sr", "2i", 0.231, 0.0242, 0.4008], ["H", "2i", -0.0149, 0.0775, 0.8971], ["H", "2i", 0.0576, 0.5314, 0.4065], ["H", "2i", 0.0777, 0.5124, 0.8424], ["H", "2i", 0.1085, 0.4982, 0.0682], ["H", "2i", 0.1634, 0.3452, 0.1986], ["H", "2i", 0.1237, 0.869, 0.7763], ["H", "2i", 0.186, 0.0375, 0.1052], ["H", "2i", 0.1712, 0.7068, 0.6653], ["H", "2i", 0.2384, 0.2923, 0.8918], ["H", "2i", 0.2389, 0.2395, 0.695], ["H", "2i", 0.303, 0.6221, 0.4495], ["H", "2i", 0.3263, 0.3815, 0.6109], ["H", "2i", 0.3632, 0.4855, 0.2321], ["H", "2i", 0.3201, 0.8024, 0.9735], ["H", "2i", 0.3617, 0.6454, 0.8497], ["H", "2i", 0.4629, 0.2001, 0.2494], ["H", "2i", 0.4878, 0.9566, 0.8697], ["H", "2i", 0.471, 0.2478, 0.6904], ["C", "2i", 0.0784, 0.53, 0.1684], ["C", "2i", 0.1119, 0.6944, 0.2285], ["C", "2i", 0.2075, 0.5162, 0.3912], ["C", "2i", 0.2112, 0.4632, 0.2438], ["C", "2i", 0.2612, 0.4092, 0.4502], ["C", "2i", 0.234, 0.8227, 0.7206], ["C", "2i", 0.2473, 0.8875, 0.6167], ["C", "2i", 0.3821, 0.2224, 0.0103], ["C", "2i", 0.4194, 0.7619, 0.9051], ["C", "2i", 0.4306, 0.8409, 0.8115], ["O", "2i", 0.0364, 0.2417, 0.7754], ["O", "2i", 0.0876, 0.8995, 0.5527], ["O", "2i", 0.1473, -0.0245, 0.1507], ["O", "2i", 0.2372, 0.133, -0.0018], ["O", "2i", 0.2577, 0.2811, 0.3839], ["O", "2i", 0.2844, 0.7642, 0.2805], ["O", "2i", 0.3071, 0.4654, 0.5822], ["O", "2i", 0.3379, 0.2441, 0.6418], ["O", "2i", 0.3745, 0.3127, 0.9488], ["O", "2i", 0.4125, 0.925, 0.5943]], "relaxed_in": "r²SCAN+rVV10", "starting_structure": "a measured one from the Crystallography Open Database"}, "values": {"r²SCAN_gap_without_the_coupling_eV": 5.08, "r²SCAN_gap_with_the_coupling_eV": 5.08, "valence_top_at": "near k = (0, 0, 0.46)", "conduction_bottom_at": "zone-boundary point k = (0.5, 0, −0.5)", "valence_spin_splitting_meV": 0, "valence_spin_splitting_coefficient_α_eV_Å": 0, "conduction_spin_splitting_meV": 0, "conduction_spin_splitting_coefficient_α_eV_Å": 0}, "ground_state": {"method": "r²SCAN+rVV10", "program": "dft", "energy_above_hull_meV_per_atom": 88, "magnetic_order": "none"}, "notes_on_the_results": {"notes": ["Without the coupling, neither edge is a threefold level that lies clear of the other bands, so no split-off energy is given.", "The remaining notes are on the crystal's structure and ground state.", "The crystal's relaxation moved far from the starting structure.", "Its volume ends 10% smaller than in the measured structure from which it began. The calculation leaves out thermal and zero-point expansion."]}, "run_times": {"this_property": ["r²SCAN single point, 2 runs (78 atoms): 14 s (18 k-points) and 25 s (60 k-points) on 16 vCPUs (AMD EPYC).", "r²SCAN single point with band energies, 2 runs (78 atoms, 18 k-points): 22 s (bands at 36 k-points) and 29 s (bands at 77 k-points) on 16 vCPUs (AMD EPYC).", "r²SCAN+SOC single point with band energies (78 atoms, 18 k-points, with a search for the band edges over many further k-points): 45 s on 16 vCPUs (AMD EPYC).", "Together these used 36 vCPU-minutes."]}}